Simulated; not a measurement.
{"formula": "BaMnF4", "space_group": "I4/mcm", "property": "magnetic ground state among collinear orders", "method": {"name": "r²SCAN+U (U = 1.7 eV on Mn)", "program": "dft", "known_error": "On oxides and halides with a U in our tests, it told rightly whether a magnet has a net moment or is an antiferromagnet in 158 of 184, missed measured ordered moments by 0.3 μB on average, and gave an order to 10 of 11 that really have none. Its competing phases and elements may have used any of our builds. Put on one zero, their energies agreed within 0.13 meV per atom in nine of ten, but about one magnetic run in fifty ended in another state."}, "notes": ["The moments are spins alone, and a site's is that within a sphere whose radius is about 0.4 of its atom's shortest bond.", "In our tests on five chlorides and bromides, the gap in r²SCAN with a U was up to 1.5 eV too narrow. We have tested no fluoride, whose gap may be several eV too narrow."], "caution": "Some of these results are doubtful; see the notes after them.", "values": {"magnetic_order": "antiferromagnetic", "kind_of_order_is_decided_in_this_method": true, "net_moment_μB_per_formula_unit": 0.0, "site_moments_μB": {"Mn": [4.17, -4.17]}, "list_of_orders": [{"order": "spins opposed in all of the Mn–Mn pairs at 4.18 Å and none at 5.79 Å", "energy_meV_per_magnetic_atom": -1.0}, {"order": "the ground state's order (spins opposed in all of the Mn–Mn pairs at 4.18 Å and all at 5.79 Å)", "energy_meV_per_magnetic_atom": -0.9}, {"order": "spins opposed in half of the Mn–Mn pairs at 4.18 Å and none at 5.79 Å", "energy_meV_per_magnetic_atom": -0.5}, {"order": "spins opposed in half of the Mn–Mn pairs at 4.18 Å and all at 5.79 Å", "energy_meV_per_magnetic_atom": -0.5}, {"order": "parallel spins", "energy_meV_per_magnetic_atom": 0}]}, "structure": {"cell": {"a": 5.91, "c": 11.589}, "sites": [["Ba", "4a", 0, 0, 0.25], ["Mn", "4d", 0, 0.5, 0], ["F", "16l", 0.182, 0.682, 0.1184]], "relaxed_in": "r²SCAN+U (U = 1.7 eV on Mn)", "starting_structure": "a calculated one from the Open Quantum Materials Database"}, "ground_state": {"method": "r²SCAN+U", "program": "dft", "energy_above_hull_meV_per_atom": 81}, "notes_on_the_results": {"notes": ["By their coarse meshes of k-points, the list's energies can be several meV off.", "The crystal lies 81 meV per atom above another structure of this formula, a measured one (COD 2104461) in space group Cmc2_1.", "Spins are opposed in all of the Mn–Mn pairs at 4.18 Å and in all at 5.79 Å. The spins form alternating (101) layers, 2.6 Å apart.", "This is the lowest state found from seven collinear starts. The list's distances and energies, per Mn, are from rougher runs with fewer k-points, on the structure relaxed from parallel spins. With the full k-points, and relaxed only where that promised a gain, this state lies 0.9 meV per Mn below parallel spins. Relaxing this order promised next to no gain, so its structure is the one to which the parallel start relaxed. The order that is lowest in the list has no final run to set against this one, so the pattern of the opposed spins is in doubt. The list leaves out further states, from −0.5 up."]}}